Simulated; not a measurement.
{"formula": "ZrTi2O6", "space_group": "Cm", "property": "refractive index and optical absorption", "method": {"name": "r²SCAN by independent particles, moved to HSE06's gap, without excitons, local fields, phonons or spin–orbit coupling", "program": "dft", "known_error": "In our tests on 54 crystals with direct gaps over 1.2 eV, it missed the refractive index measured below the gap by 3% on average, while Abbe numbers were about a quarter too high, and absorption near the edge was often only half the measured."}, "notes": ["The onsets share the error of HSE06's gap. In our tests on 35 oxides of early transition metals to which it gave over 4 eV, HSE06's gap was always wider than the measured one, mostly an edge of absorption, by 1.0 eV on average.", "The remaining notes are on the crystal's structure and ground state.", "In a wide-gap oxide of Ti, V, Nb, Ta, Mo or W, the gap in r²SCAN is typically 0 to 15% below the measured edge of absorption, by our tests."], "values": {"refractive_index_at_long_wavelengths": 2.2, "electronic_permittivity": 4.84, "refractive_index_at_589_nm": 2.26, "refractive_index_at_589_nm_by_polarisation": {"along c": 2.22, "along b": 2.28, "perpendicular to the bc plane": 2.3}, "birefringence_at_long_wavelengths": 0.068, "birefringence_at_589_nm": 0.077, "abbe_number": 27, "onset_of_direct_absorption_at_1_per_μm_eV": 4.96, "onset_above_band_gap_eV": 0.28, "onset_of_direct_absorption_at_10_per_μm_eV": 5.15, "direct_absorption_at_589_nm_per_μm": 0, "efficiency_of_an_ideal_solar_cell_0.5_μm_thick_by_direct_absorption_percent": 0.0}, "structure": {"cell": {"a": 9.819, "b": 3.653, "c": 6.625, "beta": 118.86}, "sites": [["Zr", "2a", 0, 0, 0], ["Ti", "2a", 0.1547, 0, 0.6007], ["Ti", "2a", 0.7991, 0, 0.3573], ["O", "2a", 0.2382, 0, 0.3471], ["O", "2a", 0.3344, 0, 0.8723], ["O", "2a", 0.6215, 0, 0.0568], ["O", "2a", 0.6812, 0, 0.5496], ["O", "2a", 0.9464, 0, 0.2632], ["O", "2a", 0.9913, 0, 0.6725]], "relaxed_in": "r²SCAN", "starting_structure": "a calculated one from the Alexandria database"}, "ground_state": {"method": "r²SCAN", "program": "dft", "energy_above_hull_meV_per_atom": 45, "magnetic_order": "none"}, "notes_on_the_results": {"notes": ["Every transition is moved up by 1.24 eV, which makes the least direct gap 4.68 eV, as in HSE06. That is also its band gap.", "The transition across r²SCAN's least direct gap, at Γ, is weak: its Kane energy 2|p|²/m is 0.02 eV, as a mean over polarisations. The first transition at that point whose mean Kane energy is 1 eV or more lies 0.59 eV higher.", "Some polarisation reaches 1 per μm at 4.85 eV, and at 5.09 eV all of them do, a spread of 0.24 eV. The first polarisation lies along b and the last at 18° from a, 90° apart.", "Up to 12 eV, the mean ε₂, smoothed, has peaks of 7.2 at 6.2 eV and 6.9 at 8.9 eV.", "The remaining notes are on the crystal's structure and ground state.", "Another structure of this formula, one from the Materials Project in space group P1, lies 12 meV per atom below the crystal."]}, "run_times": {"this_property": ["HSE06 single point with band energies (9 atoms, 60 k-points, bands at 3 k-points): 15 s on 16 vCPUs (AMD EPYC).", "r²SCAN single point with independent-particle optics, 2 runs (9 atoms, 192 k-points): 21 s (1 k-point for the optics, 29 empty bands) and 7.1 min (40 empty bands) on 4 vCPUs (AMD EPYC).", "Together these used 34 vCPU-minutes."]}}